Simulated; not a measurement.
{"property": "energy of a planar fault", "host": "ZnSe", "host_structure": "zinc-blende", "fault": "coherent twin boundary on (1 1 1)", "condition": "−2% of biaxial strain", "series": ["The coherent twin boundary on (1 1 1) in zinc-blende ZnSe, by biaxial strain"], "definition": "The energy is the excess over the perfect crystal, for each unit of the fault's area. The twin is a rotated one, which keeps the crystal's polarity. The strain lies in the fault's plane, and the crystal is free along the normal.", "method": "r²SCAN, with plane waves and PAW, in a periodic cell of 44 atoms with no vacuum, and two boundaries in its 73 Å. The stacking defines the structure, so none was searched for. The atoms and the cell relaxed along the normal, keeping the threefold symmetry. The plane waves faded out smoothly about a cutoff of 450 eV, with Gaussian smearing of 0.01 eV, and energies are taken to zero width. It was relaxed on 7×7×1 k-points, and its energy is on 12×12×1. The DFT code's search for lower electronic states ran on each final structure, and included magnetic ones. HSE06, PBEsol and LDA repeated it as single points on r²SCAN's structures, at 300, 300 and 300 eV. The structures were scaled by 0.994 for PBEsol and 0.983 for LDA, which brings the pure host to that functional's own volume. HSE06 took the coarser mesh, and its energies add r²SCAN's change from that to the finer one. TASK gave band edges alone. There is no spin–orbit coupling, and no vibration or temperature. Neighbours are listed out to 2.99 Å, or to 1.22 times the nearest one's distance if that is more.", "known_errors": "Against measured intrinsic, I2 and single Shockley faults in 20 semiconductors, the median error was 10% (6 mJ/m²) in r²SCAN, 11% in HSE06, 18% in PBEsol and 29% in LDA. r²SCAN missed by a factor of 1.7 to 4.6 in ZnO, where it was low, and in GaN, InN, BeO, ZnS and ZnSe, where it was high. Other stackings' energies weren't checked. Cells half as long again moved 14 faults' energies by 1.2 mJ/m² (0.5%) on average, and at most by 9 (2.5%). The effect of strain or of carriers hasn't been checked against measurements.", "fault_energy_mJ_per_m2": {"r2SCAN": 6.3, "HSE06": 4.2, "PBEsol": 6.2, "LDA": 6.8}, "agreement": "The methods agree on the sign. They span 2.6, or 44% of their mean size.", "band_edges": {"about": "These are one-electron levels of the repeated cell, with no exciton. Each shift is from the perfect crystal's edge, aligned by the atoms' potentials midway between faults, and a narrowing over the gap means that the bands overlap. r²SCAN looked for the edges at the crystal's valleys and along lines of the plane's zone, and the other functionals took its best k-points, which are in the cell's first two reciprocal vectors. A share is a level's within 4 Å of a fault's middle, where 18% of the atoms lie. A level that the fault binds weakly or repels depends on the faults' spacing, and on the field that their steps of potential leave between them. A shift away from the gap comes from the repetition, and a lone fault has none. Against 12 measured falls of an exciton's energy at stacking faults, HSE06's narrowing had a median error of 23% (0.03 eV). It was within 15% for six of seven faults in 4H-SiC and 78% too large for the (4,1) fault, and 31 to 52% too small in GaN, ZnO and GaAs. Other boundaries' levels weren't checked. Cells half as long again moved five narrowings by 0.02 eV (14%) on average, and more than doubled 3C-SiC's, which is polar.", "HSE06": {"perfect_gap_eV": 2.447, "narrowing_eV": -0.001, "last_filled_level": {"shift_eV": 0.003, "share_near_a_fault": 0.22, "k_in_the_plane": [0.0, 0.0]}, "first_empty_level": {"shift_eV": 0.004, "share_near_a_fault": 0.17, "k_in_the_plane": [0.0, 0.0]}}, "r2SCAN": {"perfect_gap_eV": 1.898, "narrowing_eV": -0.002, "last_filled_level": {"shift_eV": 0.003, "share_near_a_fault": 0.21, "k_in_the_plane": [0.0, 0.0]}, "first_empty_level": {"shift_eV": 0.005, "share_near_a_fault": 0.17, "k_in_the_plane": [0.0, 0.0]}}, "TASK": {"perfect_gap_eV": 2.95, "narrowing_eV": -0.003, "last_filled_level": {"shift_eV": 0.002, "share_near_a_fault": 0.21, "k_in_the_plane": [0.0, 0.0]}, "first_empty_level": {"shift_eV": 0.005, "share_near_a_fault": 0.17, "k_in_the_plane": [0.0, 0.0]}}, "agreement_on_the_narrowing": "Every method is within 0.01 of zero."}, "rise_in_an_electron's_potential_energy_across_the_fault_towards_the_cation_face_eV": {"r2SCAN": -0.001, "HSE06": 0.002, "PBEsol": -0.003, "LDA": -0.007}, "at_the_fault_r2SCAN": {"energy_for_each_cell_of_the_plane_meV": 5.3, "area_of_that_cell_ang2": 13.35, "on_the_coarser_mesh_mJ_per_m2": 6.2, "expansion_along_the_normal_ang": 0.009, "layers_by_cubic_or_hexagonal_stacking": "ccccchcccccccccchccccc", "nearest_inequivalent_atoms": [{"element": "Se", "height_ang": -5.41, "stacking": "cubic", "neighbours_ang": "3 Zn at 2.427, 1 Zn at 2.446", "bader_charge_e": -0.84}, {"element": "Zn", "height_ang": -4.54, "stacking": "cubic", "neighbours_ang": "3 Se at 2.427, 1 Se at 2.446", "bader_charge_e": 0.84}, {"element": "Se", "height_ang": -2.1, "stacking": "cubic", "neighbours_ang": "3 Zn at 2.429, 1 Zn at 2.446", "bader_charge_e": -0.84}, {"element": "Zn", "height_ang": -1.23, "stacking": "hexagonal", "neighbours_ang": "3 Se at 2.429, 1 Se at 2.451", "bader_charge_e": 0.84}, {"element": "Se", "height_ang": 1.23, "stacking": "hexagonal", "neighbours_ang": "3 Zn at 2.428, 1 Zn at 2.451", "bader_charge_e": -0.84}, {"element": "Zn", "height_ang": 2.09, "stacking": "cubic", "neighbours_ang": "3 Se at 2.428, 1 Se at 2.445", "bader_charge_e": 0.84}, {"element": "Se", "height_ang": 4.54, "stacking": "cubic", "neighbours_ang": "3 Zn at 2.427, 1 Zn at 2.445", "bader_charge_e": -0.83}, {"element": "Zn", "height_ang": 5.41, "stacking": "cubic", "neighbours_ang": "3 Se at 2.427, 1 Se at 2.446", "bader_charge_e": 0.84}]}, "perfect_crystal_r2SCAN": {"space_group": "F-43m (216)", "unstrained_cell_to_which_the_indices_refer": {"a_ang": 5.667, "b_ang": 5.667, "c_ang": 5.667, "alpha": 90.0, "beta": 90.0, "gamma": 90.0}, "bulk_modulus_at_fixed_shape_and_sites_GPa": 65, "unstrained_gap_eV": 1.88, "stress_xx_yy_zz_GPa_tension_positive": [-2.8, -2.8, 0.0], "atoms": [{"element": "Se", "neighbours_ang": "3 Zn at 2.427, 1 Zn at 2.447", "bader_charge_e": -0.84}, {"element": "Zn", "neighbours_ang": "3 Se at 2.427, 1 Se at 2.447", "bader_charge_e": 0.84}]}, "structure_r2SCAN": {"space_group": "P6_3mc (186)", "cell_ang": [[3.927, 0.0, 0.0], [1.963, 3.401, 0.0], [0.0, 0.0, 72.92]], "atoms_ang": ["Zn 0.000 0.000 -0.009", "Se 0.000 0.000 2.437", "Zn 3.927 2.267 3.305", "Se 3.927 2.267 5.751", "Zn 1.963 1.134 6.618", "Se 1.963 1.134 9.065", "Zn 0.000 0.000 9.932", "Se 0.000 0.000 12.379", "Zn 3.927 2.267 13.246", "Se 3.927 2.267 15.692", "Zn 1.963 1.134 16.563", "Se 1.963 1.134 19.014", "Zn 3.927 2.267 19.883", "Se 3.927 2.267 22.328", "Zn 0.000 0.000 23.196", "Se 0.000 0.000 25.642", "Zn 1.963 1.134 26.509", "Se 1.963 1.134 28.956", "Zn 3.927 2.267 29.823", "Se 3.927 2.267 32.270", "Zn 0.000 0.000 33.137", "Se 0.000 0.000 35.583", "Zn 1.963 1.134 36.451", "Se 1.963 1.134 38.897", "Zn 3.927 2.267 39.765", "Se 3.927 2.267 42.211", "Zn 0.000 0.000 43.078", "Se 0.000 0.000 45.525", "Zn 1.963 1.134 46.392", "Se 1.963 1.134 48.839", "Zn 3.927 2.267 49.706", "Se 3.927 2.267 52.152", "Zn 0.000 0.000 53.023", "Se 0.000 0.000 55.474", "Zn 3.927 2.267 56.343", "Se 3.927 2.267 58.788", "Zn 1.963 1.134 59.656", "Se 1.963 1.134 62.102", "Zn 0.000 0.000 62.969", "Se 0.000 0.000 65.416", "Zn 3.927 2.267 66.283", "Se 3.927 2.267 68.729", "Zn 1.963 1.134 69.597", "Se 1.963 1.134 72.043"]}, "run_times": ["r²SCAN relaxation of the perfect crystal, in the DFT code (2 atoms): 9 s on 8 vCPUs (AMD EPYC).", "r²SCAN relaxation of a fault, with single points of it and of the perfect crystal, in the DFT code (44 atoms): 517 s on 16 vCPUs (Intel Xeon 6975P-C).", "HSE06 single points on r²SCAN's structures, in the DFT code (44 atoms): 1,623 s on 16 vCPUs (Intel Xeon 6975P-C).", "PBEsol search for the perfect crystal's volume, in the DFT code (2 atoms): 4 s on 8 vCPUs (AMD EPYC).", "PBEsol single points on r²SCAN's structures, in the DFT code (44 atoms): 330 s on 16 vCPUs (Intel Xeon).", "LDA search for the perfect crystal's volume, in the DFT code (2 atoms): 4 s on 8 vCPUs (AMD EPYC).", "LDA single points on r²SCAN's structures, in the DFT code (44 atoms): 139 s on 16 vCPUs (AMD EPYC).", "TASK single points on r²SCAN's structures, in the DFT code (44 atoms): 21 s on one H100."]}